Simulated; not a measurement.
{"material": "amorphous Ga₉₁Mg₉ oxide", "family": "amorphous oxide semiconductors", "design": {"base": "Ga", "second": "Mg", "second_percent": 9, "third": null, "third_percent": 0, "fourth": null, "fourth_percent": 0}, "nominal_atomic_percent": {"Ga": 37.07, "Mg": 3.67, "O": 59.27}, "method": "One cell of this glass, which learned potentials quenched from the melt and DFT then relaxed. One cell's values scatter about the glass's. Springs kept the hot anions from pairing. So fast a quench leaves more disorder than a real glass has, and the composition may really crystallise or unmix. VASP then calculated the cells in r²SCAN+rVV10 at one k-point, without spin. A cell counts as relaxed if no force is over 0.15 eV/Å. A learned potential proposes how the ions follow a strain or a field, and directions in which it slides are pinned. That can leave one cell's modulus a fifth too high. The moduli are Voigt's averages, an upper bound. Neighbours are counted within 1.32 times the cation's usual distance to its three nearest anions, and their means are over the cations. The mean bond length averages each kind of bond's median. The formation energy is from the elements' crystals and molecules, whose runs had their own cutoff and k-meshes, with no correction. The electrons' responses are plain r²SCAN's. The spectrum is of independent electrons on a finer mesh, with the empty bands raised by HSE06's shift. Tauc's line is fitted where α is 30,000 to 200,000 per cm, and no gap is given where it ends well below the cells' lowest transitions. The index is at 633 nm, from ε∞ in a finite field, with that spectrum's dispersion.", "check_against_measurements": {"summary": "Against measurements on dense films and bulk glasses of oxides and oxynitrides, this method's mean error, and its root-mean-square error in a change, were: density 1% low and 5% (45 cases); Young's modulus 18% low and 21% (29 cases); index 1% high and 3% (34 cases); dielectric constant κ 3% low and 37% (76 cases); Tauc gap 13% low and 23% (31 cases, and 1 with no value). Over amorphous materials of all sorts, they were 1% high and 2% for 50 bond lengths, and 1% high and 13% for 53 coordination numbers. No formation energy or thermal conductivity was compared.", "properties": {"density": {"bar": "met", "least_change_taken_as_resolved": "12%"}, "Young's modulus": {"bar": "missed, with an error in a change of 21% (23% among films), against a bar of 11% and 64% for predicting no change", "least_change_taken_as_resolved": "26%"}, "refractive index": {"bar": "missed, with an error in a change of 4.1% among films, against a bar of 3.5% and 19% for predicting no change", "least_change_taken_as_resolved": "7%"}, "dielectric constant κ": {"bar": "missed, with an error in a change of 37% (45% among films), against a bar of 15% and 90% for predicting no change", "least_change_taken_as_resolved": "57%"}, "mean bond length": {"bar": "missed, with an error in a change of 2.7% among films, against a bar of 2% and 22% for predicting no change", "least_change_taken_as_resolved": "4%"}, "mean coordination number": {"bar": "missed, with an error in a change of 13% (15% among films), against a bar of 10% and 69% for predicting no change", "least_change_taken_as_resolved": "17%"}}}, "atoms_in_the_cell": {"Ga": 38, "Mg": 4, "O": 61}, "density_g_per_cm3": 4.921, "youngs_modulus_gpa": 95.024, "mean_coordination": 4.476, "mean_bond_length_angstrom": 1.901, "formation_energy_ev_per_atom": -2.065, "bulk_modulus_gpa": 87.3, "shear_modulus_gpa": 36.033, "failures": [], "structure_from_the_learned_potential": {"cubic_cell_side_angstrom": 10.846, "positions_angstrom": {"Ga": [[5.02, 2.965, 10.774], [0.616, 6.456, 8.628], [1.239, 0.581, 2.721], [10.521, 7.183, 5.854], [1.308, 6.33, 0.372], [2.517, 9.702, 7.959], [6.649, 8.614, 10.329], [6.581, 10.514, 2.248], [9.707, 10.808, 0.889], [5.662, 7.041, 7.622], [4.631, 4.013, 5.877], [4.201, 1.629, 8.424], [2.43, 3.625, 2.46], [2.097, 5.868, 4.296], [7.268, 4.326, 0.521], [7.486, 5.706, 5.661], [7.194, 0.424, 5.091], [9.637, 3.697, 9.121], [9.462, 9.678, 6.759], [10.198, 4.307, 4.401], [0.047, 0.763, 8.924], [9.515, 2.012, 6.49], [2.247, 9.187, 4.922], [8.852, 6.885, 1.101], [4.081, 0.996, 5.404], [8.676, 6.989, 8.625], [10.259, 4.053, 1.413], [1.489, 9.402, 0.061], [5.275, 2.231, 2.723], [8.099, 8.228, 4.072], [3.967, 9.83, 1.512], [0.246, 8.333, 2.775], [3.792, 7.474, 9.919], [2.935, 6.753, 6.782], [3.488, 6.913, 2.036], [1.808, 2.804, 5.364], [5.972, 10.106, 7.466], [1.766, 3.394, 10.058]], "Mg": [[6.529, 3.424, 8.062], [5.092, 8.489, 4.616], [7.411, 0.721, 10.096], [8.677, 1.807, 2.993]], "O": [[5.732, 0.694, 6.221], [4.526, 2.588, 4.449], [1.643, 7.476, 1.827], [9.204, 7.939, 2.603], [6.898, 9.643, 3.911], [9.532, 8.667, 5.179], [0.928, 4.598, 3.51], [4.083, 10.666, 8.099], [8.557, 2.885, 7.863], [4.162, 8.405, 2.748], [3.357, 9.036, 10.759], [1.928, 2.106, 3.564], [6.839, 9.948, 9.11], [10.395, 1.1, 2.162], [2.233, 10.685, 1.364], [9.024, 3.606, 0.026], [3.3, 5.352, 2.967], [1.006, 9.814, 3.682], [4.914, 0.459, 2.014], [1.456, 9.269, 6.554], [3.335, 2.556, 9.818], [9.462, 0.517, 9.994], [1.502, 5.163, 9.667], [5.559, 7.373, 9.454], [0.705, 7.186, 4.306], [9.358, 5.674, 5.368], [8.793, 1.388, 4.975], [2.758, 4.453, 5.507], [9.291, 3.673, 2.931], [6.807, 1.31, 3.443], [1.178, 3.55, 1.001], [3.157, 7.419, 5.064], [6.524, 4.226, 5.952], [3.038, 7.862, 8.276], [9.811, 5.526, 8.75], [0.361, 2.627, 9.074], [1.409, 10.453, 9.303], [6.825, 7.044, 4.613], [10.724, 9.302, 1.03], [3.958, 3.054, 1.585], [7.942, 0.306, 1.198], [5.806, 1.713, 9.511], [4.469, 5.781, 7.025], [5.395, 8.55, 6.651], [6.02, 9.122, 1.071], [10.298, 0.454, 7.209], [2.599, 1.528, 6.384], [10.418, 5.863, 0.985], [9.882, 8.008, 7.627], [7.49, 5.806, 1.478], [3.34, 6.22, 0.321], [10.826, 3.148, 5.752], [3.797, 10.159, 4.728], [0.922, 7.682, 9.973], [7.388, 6.415, 7.472], [1.095, 6.327, 6.872], [6.433, 2.866, 1.296], [6.162, 4.295, 9.886], [8.316, 7.694, 10.294], [4.732, 3.012, 7.401], [7.744, 10.205, 6.601]]}}, "structure_relaxed_by_dft": {"cubic_cell_side_angstrom": 10.79, "positions_angstrom": {"Ga": [[4.99, 2.924, 10.666], [0.591, 6.466, 8.581], [1.225, 0.595, 2.72], [10.462, 7.145, 5.831], [1.311, 6.268, 0.381], [2.498, 9.599, 7.906], [6.612, 8.564, 10.315], [6.543, 10.461, 2.263], [9.665, 10.781, 0.87], [5.647, 7.034, 7.567], [4.638, 4.015, 5.817], [4.108, 1.616, 8.292], [2.431, 3.602, 2.46], [2.082, 5.859, 4.248], [7.223, 4.305, 0.503], [7.442, 5.654, 5.618], [7.166, 0.443, 5.092], [9.574, 3.668, 9.068], [9.455, 9.639, 6.742], [10.134, 4.281, 4.377], [0.076, 0.775, 8.868], [9.464, 1.998, 6.446], [2.213, 9.108, 4.892], [8.792, 6.843, 1.109], [4.054, 1.005, 5.352], [8.619, 6.956, 8.599], [10.211, 4.005, 1.416], [1.488, 9.347, 0.059], [5.244, 2.237, 2.684], [8.025, 8.172, 4.063], [3.938, 9.769, 1.524], [0.235, 8.296, 2.749], [3.771, 7.38, 9.861], [2.912, 6.587, 6.735], [3.518, 6.854, 2.031], [1.802, 2.81, 5.398], [5.945, 10.094, 7.465], [1.774, 3.398, 9.982]], "Mg": [[6.478, 3.351, 8.009], [5.061, 8.44, 4.607], [7.378, 0.757, 10.047], [8.596, 1.811, 2.938]], "O": [[5.695, 0.745, 6.21], [4.474, 2.614, 4.405], [1.657, 7.416, 1.84], [9.139, 7.899, 2.602], [6.842, 9.606, 3.941], [9.451, 8.621, 5.174], [0.914, 4.579, 3.463], [4.058, 10.57, 8.06], [8.49, 2.846, 7.818], [4.13, 8.361, 2.774], [3.359, 8.949, 10.712], [1.927, 2.097, 3.597], [6.8, 9.911, 9.114], [10.353, 1.172, 2.119], [2.22, 10.64, 1.356], [8.97, 3.555, 0.033], [3.331, 5.295, 2.98], [0.965, 9.784, 3.677], [4.881, 0.47, 1.982], [1.387, 9.207, 6.518], [3.302, 2.489, 9.753], [9.413, 0.537, 9.918], [1.533, 5.162, 9.572], [5.55, 7.318, 9.409], [0.707, 7.177, 4.283], [9.305, 5.658, 5.327], [8.783, 1.377, 4.906], [2.728, 4.477, 5.516], [9.196, 3.674, 2.918], [6.748, 1.325, 3.448], [1.193, 3.55, 0.983], [3.152, 7.373, 5.055], [6.54, 4.131, 5.883], [3.021, 7.754, 8.207], [9.747, 5.494, 8.74], [0.372, 2.633, 8.996], [1.419, 10.389, 9.251], [6.736, 6.981, 4.573], [10.663, 9.262, 1.034], [3.937, 3.041, 1.541], [7.902, 0.326, 1.212], [5.786, 1.706, 9.37], [4.518, 5.737, 6.934], [5.401, 8.547, 6.605], [6.001, 9.031, 1.133], [10.307, 0.471, 7.142], [2.61, 1.528, 6.43], [10.355, 5.821, 0.98], [9.864, 7.961, 7.625], [7.392, 5.792, 1.474], [3.347, 6.126, 0.333], [10.775, 3.161, 5.755], [3.754, 10.114, 4.698], [0.933, 7.656, 9.947], [7.368, 6.393, 7.405], [1.061, 6.247, 6.827], [6.421, 2.81, 1.25], [6.123, 4.283, 9.803], [8.296, 7.68, 10.262], [4.662, 3.059, 7.365], [7.739, 10.228, 6.638]]}}, "run_times": ["melt and quench on the learned potential PET-MAD-S 1.6 (with VASP's single points, to correct its pressure), 6 runs (98 to 103 atoms): 1,636 to 3,264 s each on 16 vCPUs (AMD EPYC, Intel Xeon).", "r²SCAN+rVV10 relaxation in VASP, 6 runs (98 to 103 atoms): 701 to 1,949 s each on 16 vCPUs (AMD EPYC, Intel Xeon).", "r²SCAN response to a field in VASP, 4 runs (98 to 103 atoms): 1,533 to 2,709 s each on 16 vCPUs (AMD EPYC, Intel Xeon).", "r²SCAN+rVV10 force constants in VASP, 4 runs (98 to 103 atoms): 1,010 to 1,537 s each on 16 vCPUs (AMD EPYC, Intel Xeon).", "r²SCAN+rVV10 elastic constants in VASP, 6 runs (98 to 103 atoms): 1,633 to 3,068 s each on 16 vCPUs (AMD EPYC, Intel Xeon).", "HSE06 levels in VASP, 4 runs (98 to 103 atoms): 323 to 637 s each on 16 vCPUs (AMD EPYC, Intel Xeon).", "r²SCAN optical spectrum in VASP, 4 runs (98 to 103 atoms): 1,470 to 1,870 s each on 16 vCPUs (AMD EPYC, Intel Xeon)."]}